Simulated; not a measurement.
{"formula": "Sr2MgRh2", "space_group": "Immm", "property": "relaxed structure and formation energy", "method": {"name": "r²SCAN", "program": "dft", "known_error": "On alloys and other crystals with few anions or none in our tests, it missed measured formation enthalpies by 0.05 eV per atom and volumes by 1.5% on average. Its competing phases and elements may have used any of our builds. Put on one zero, their energies agreed within 0.13 meV per atom in nine of ten, but about one magnetic run in fifty ended in another state."}, "notes": ["A learned potential took the relaxation's first steps, and DFT finished it. No distortion of lower symmetry was looked for, except any that an order of spins or orbitals brings, so the crystal may be unstable against one.", "The hull is built from a list of measured and predicted phases of these elements, in the same method. Most of those were relaxed by a learned potential and then loosely by DFT, which in a few left the potential's cell as it was.", "In our tests the cohesive energies of 22 transition metals missed by 0.4 eV per atom on average, and a compound carries its elements' errors in proportion.", "The states at the Fermi level are averaged over about 0.1 eV.", "The formation energy is relative to fcc Sr (ferromagnetic in r²SCAN, unlike the real metal; the moments lower that metal by about 8 meV per Sr atom), hcp Mg and fcc Rh.", "Our list of phases has no other structure of this formula, so none was compared."], "values": {"formation_energy_eV_per_atom": -0.309, "energy_above_hull_meV_per_atom": 9, "cohesive_energy_eV_per_atom": 3.55, "band_gap_eV": 0.0, "states_at_fermi_level_per_eV_per_atom": 0.4, "unenhanced_sommerfeld_coefficient_mJ_per_K2_per_mol_of_atoms": 0.95, "density_g_per_cm3": 5.64, "volume_Å3_per_atom": 23.88, "magnetic_order": "none", "dimensions_of_bonding": 3, "is_polar": false, "nearest_neighbours_Å": {"Mg–Rh": 2.68, "Sr–Rh": 3.14}, "neighbours": {"Sr": "6 Rh (4 at 3.14 and 2 at 3.25 Å), 4 Mg (2 at 3.52 and 2 at 3.54 Å) and 5 Sr (1 at 3.73 and 4 at 3.80 Å)", "Mg": "4 Rh at 2.68 Å and 8 Sr (4 at 3.52 and 4 at 3.54 Å) [icosahedron]", "Rh": "2 Mg at 2.68 Å, 1 Rh at 2.75 Å and 6 Sr (4 at 3.14 and 2 at 3.25 Å)"}, "lowest_mixture_of_other_formulas": [{"formula": "Sr3MgRh3", "space_group": "Cmcm", "share_of_atoms": 0.622, "formation_energy_eV_per_atom": -0.307, "structure_is_from": "Alexandria"}, {"formula": "MgRh", "space_group": "Pm-3m", "share_of_atoms": 0.222, "formation_energy_eV_per_atom": -0.467, "structure_is_from": "the Materials Project"}, {"formula": "Sr6Rh", "space_group": "Pnma", "share_of_atoms": 0.156, "formation_energy_eV_per_atom": -0.149, "structure_is_from": "Alexandria"}], "energy_above_that_mixture_meV_per_atom": 9}, "structure": {"cell": {"a": 4.255, "b": 6.01, "c": 9.338}, "sites": [["Sr", "4i", 0, 0, 0.3005], ["Mg", "2b", 0, 0.5, 0.5], ["Rh", "4g", 0, 0.2711, 0]], "relaxed_in": "r²SCAN", "before_relaxation": {"source": "a calculated one from the Alexandria database", "space_group": "Immm", "cell": {"a": 4.307, "b": 6.011, "c": 9.389}, "sites": [["Sr", "4i", 0, 0, 0.3001], ["Mg", "2b", 0, 0.5, 0.5], ["Rh", "4g", 0, 0.2686, 0]]}}, "notes_on_the_results": {"notes": ["The relaxed crystal is itself among the listed phases, one from Alexandria.", "No lower state came from starting with parallel spins."]}, "run_times": {"relaxation_and_ground_state": ["The learned potential PET-MAD, first guess at the structure, which DFT may not use (5 atoms): 14 s on 4 vCPUs (AMD EPYC).", "r²SCAN single point, 5 runs (5 atoms): from 7 s (72 k-points, spin-polarised) to 11 s (256 k-points, spin-polarised, light settings) on 4 vCPUs (AMD EPYC), summing to 45 s.", "r²SCAN relaxation (5 atoms, 320 k-points, 5 steps): 13 s on 4 vCPUs (AMD EPYC).", "r²SCAN single point with band energies (5 atoms, 540 k-points, bands at 300 k-points): 9 s on 16 vCPUs (AMD EPYC).", "Together these used 7.2 vCPU-minutes."]}}